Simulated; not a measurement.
{"material": "amorphous Si₃₉N₃₆C₂₅ at 3.017 g/cm³", "family": "covalent amorphous films", "design": {"base": "Si", "second": "C", "second_percent": 25, "third": "N", "third_percent": 36, "fourth": null, "fourth_percent": 0, "packing": 102}, "nominal_atomic_percent": {"C": 25.0, "N": 36.0, "Si": 39.0}, "method": "One cell of this glass, which learned potentials quenched from the melt and DFT then relaxed. One cell's values scatter about the glass's. Springs hindered gas molecules from forming while it was hot, and where there is Si they also hinder any O from bonding to C or H. The density is an input. So fast a quench leaves far more dangling bonds than a real film has, and the composition may really crystallise or unmix. VASP then calculated the cells in r²SCAN+rVV10 at one k-point, without spin. A cell counts as relaxed if no force is over 0.15 eV/Å. A learned potential proposes how the ions follow a strain or a field, and directions in which it slides are pinned. That can leave one cell's modulus a fifth too high. The moduli are Voigt's averages, an upper bound. Neighbours are counted within 0.4 Å of the sum of their covalent radii but not across four-membered rings, and their means are over the atoms other than hydrogen. The mean bond length averages each kind of bond's median, and leaves out bonds to hydrogen. The formation energy is from the elements' crystals and molecules, whose runs had their own cutoff and k-meshes, with no correction. The electrons' responses are plain r²SCAN's. The spectrum is of independent electrons on a finer mesh, with the empty bands raised by HSE06's shift. The index is at 633 nm, from ε∞ in a finite field, with that spectrum's dispersion. A defect's absorption can pull a cell's index below √ε∞.", "check_against_measurements": {"summary": "Against measurements on deposited films, at their measured densities, this method's mean error, and its root-mean-square error in a change, were: Young's modulus 15% high and 31% (9 cases, and 4 with no value); index 31% high and 76% (10 cases, and 7 with no value); dielectric constant κ 4% low and 23% (13 cases, and 1 with no value). Over amorphous materials of all sorts, they were 1% high and 2% for 50 bond lengths, and 1% high and 13% for 53 coordination numbers. The index did no better than predicting no change. No formation energy or thermal conductivity was compared.", "properties": {"Young's modulus": {"bar": "missed, with an error in a change of 31%, against a bar of 22% and 143% for predicting no change", "least_change_taken_as_resolved": "37%"}, "dielectric constant κ": {"bar": "missed, with an error in a change of 23%, against a bar of 15% and 40% for predicting no change", "least_change_taken_as_resolved": "27%"}, "mean bond length": {"bar": "missed, with an error in a change of 2.7% among films, against a bar of 2% and 22% for predicting no change", "least_change_taken_as_resolved": "4%"}, "mean coordination number": {"bar": "missed, with an error in a change of 13% (15% among films), against a bar of 10% and 69% for predicting no change", "least_change_taken_as_resolved": "17%"}}, "failed": {"refractive index": "an error in a change of 76%, against a bar of 3.5% and 18% for predicting no change"}}, "atoms_in_the_cell": {"C": 25, "N": 36, "Si": 39}, "density_g_per_cm3": 3.017, "youngs_modulus_gpa": 283.388, "mean_coordination": 3.48, "mean_bond_length_angstrom": 1.768, "formation_energy_ev_per_atom": -0.419, "pressure_gpa": -1.42, "refractive_index": 2.42, "bulk_modulus_gpa": 186.742, "shear_modulus_gpa": 113.621, "electronic_dielectric_constant": 6.809, "hse06_gap_between_levels_at_gamma_ev": 1.159, "failures": ["It gave no ions' response. The learned potential, which proposes the ions' moves, kept sliding into other minima."], "structure_from_the_learned_potential": {"cubic_cell_side_angstrom": 10.15, "positions_angstrom": {"C": [[3.629, 5.847, 9.38], [5.704, 5.278, 8.473], [0.578, 2.125, 3.689], [0.46, 1.643, 9.442], [5.816, 4.493, 7.359], [8.245, 0.244, 0.352], [6.301, 8.462, 6.02], [5.371, 3.05, 7.341], [9.358, 5.045, 6.626], [4.923, 8.477, 6.499], [7.477, 2.947, 9.669], [5.028, 7.018, 2.662], [3.797, 6.421, 2.689], [4.09, 7.387, 6.27], [1.262, 3.103, 3.443], [5.455, 8.288, 0.304], [9.656, 9.743, 0.529], [9.412, 4.05, 7.61], [3.771, 5.02, 3.087], [0.027, 0.306, 1.764], [6.428, 8.229, 9.476], [4.758, 4.955, 9.584], [7.109, 7.517, 6.652], [4.799, 3.995, 0.421], [0.548, 10.148, 9.52]], "N": [[9.372, 4.188, 0.633], [5.235, 1.076, 4.883], [8.69, 9.737, 7.664], [3.271, 8.801, 8.662], [6.735, 9.476, 2.99], [6.619, 3.586, 4.94], [5.902, 0.49, 8.399], [3.241, 1.043, 7.186], [9.769, 7.142, 5.206], [1.343, 9.081, 6.782], [7.509, 1.052, 5.737], [9.489, 9.89, 4.676], [4.017, 9.785, 2.464], [6.946, 4.19, 2.265], [1.628, 5.376, 4.831], [2.484, 8.085, 0.767], [2.024, 3.566, 0.902], [1.476, 0.463, 1.723], [3.486, 3.226, 5.364], [1.687, 6.443, 7.272], [4.339, 6.081, 5.684], [2.522, 0.572, 4.601], [8.266, 6.192, 9.072], [3.748, 2.282, 2.648], [9.547, 8.21, 0.625], [0.966, 5.84, 2.169], [1.543, 8.377, 3.388], [9.128, 4.46, 3.469], [3.274, 1.01, 0.126], [5.913, 1.516, 1.301], [0.822, 5.8, 9.544], [7.056, 6.035, 4.569], [8.036, 1.757, 3.053], [7.878, 6.509, 1.981], [0.413, 1.47, 6.556], [2.159, 3.626, 7.858]], "Si": [[2.55, 7.884, 7.194], [6.504, 9.993, 4.801], [8.531, 4.933, 1.932], [8.972, 1.948, 0.149], [3.286, 4.904, 4.801], [3.5, 2.78, 7.056], [8.297, 6.429, 5.754], [0.596, 2.707, 7.802], [8.862, 7.871, 2.132], [6.297, 3.186, 0.943], [5.963, 5.172, 5.615], [0.698, 4.771, 3.546], [3.536, 3.808, 1.837], [0.64, 5.992, 6.019], [5.33, 8.717, 2.147], [10.072, 8.377, 4.082], [0.866, 4.827, 0.763], [0.09, 9.048, 8.095], [6.082, 2.156, 8.728], [9.053, 0.513, 6.228], [6.774, 6.827, 8.377], [2.136, 7.201, 2.23], [2.261, 9.648, 0.025], [7.738, 3.37, 3.663], [4.27, 1.08, 1.55], [8.483, 4.462, 9.135], [2.137, 5.327, 8.493], [3.813, 7.551, 9.901], [6.515, 6.007, 2.96], [7.239, 0.653, 1.941], [1.854, 0.491, 6.206], [9.763, 7.106, 9.348], [4.385, 9.911, 7.726], [7.38, 9.736, 8.932], [6.212, 2.19, 5.797], [3.745, 1.826, 4.333], [2.386, 9.864, 3.123], [9.514, 0.892, 3.351], [1.805, 1.897, 0.57]]}}, "structure_relaxed_by_dft": {"cubic_cell_side_angstrom": 10.15, "positions_angstrom": {"C": [[3.618, 5.828, 9.362], [5.704, 5.254, 8.493], [0.6, 2.144, 3.73], [0.46, 1.627, 9.439], [5.803, 4.489, 7.364], [8.237, 0.237, 0.342], [6.297, 8.463, 6.033], [5.343, 3.048, 7.362], [9.322, 5.014, 6.592], [4.922, 8.486, 6.502], [7.501, 2.972, 9.738], [5.026, 7.052, 2.657], [3.811, 6.443, 2.715], [4.102, 7.366, 6.31], [1.238, 3.143, 3.454], [5.47, 8.276, 0.296], [9.654, 9.74, 0.531], [9.305, 3.98, 7.585], [3.849, 5.047, 3.134], [0.011, 0.35, 1.745], [6.413, 8.214, 9.462], [4.745, 4.936, 9.605], [7.093, 7.502, 6.638], [4.778, 4.03, 0.468], [0.542, 0.006, 9.525]], "N": [[9.387, 4.204, 0.66], [5.226, 1.082, 4.897], [8.701, 9.708, 7.64], [3.283, 8.818, 8.678], [6.723, 9.486, 2.991], [6.643, 3.566, 4.961], [5.961, 0.469, 8.347], [3.24, 1.041, 7.187], [9.763, 7.139, 5.198], [1.358, 9.076, 6.789], [7.525, 0.992, 5.625], [9.534, 9.896, 4.658], [4.001, 9.807, 2.469], [6.927, 4.182, 2.269], [1.618, 5.408, 4.843], [2.488, 8.082, 0.769], [2.004, 3.573, 0.938], [1.46, 0.492, 1.742], [3.47, 3.237, 5.377], [1.675, 6.451, 7.286], [4.311, 6.073, 5.712], [2.513, 0.588, 4.599], [8.253, 6.193, 9.081], [3.734, 2.306, 2.667], [9.541, 8.21, 0.623], [0.955, 5.869, 2.184], [1.546, 8.391, 3.389], [9.113, 4.475, 3.47], [3.271, 1.011, 0.135], [5.898, 1.519, 1.333], [0.814, 5.815, 9.557], [7.014, 6.032, 4.582], [8.053, 1.779, 3.016], [7.847, 6.503, 1.988], [0.408, 1.442, 6.55], [2.112, 3.622, 7.846]], "Si": [[2.555, 7.88, 7.206], [6.474, 9.985, 4.764], [8.505, 4.928, 1.933], [9.0, 1.949, 0.217], [3.26, 4.908, 4.831], [3.501, 2.784, 7.094], [8.295, 6.406, 5.753], [0.536, 2.688, 7.796], [8.889, 7.814, 2.14], [6.27, 3.167, 0.909], [5.947, 5.124, 5.606], [0.667, 4.806, 3.57], [3.53, 3.842, 1.859], [0.606, 5.973, 6.051], [5.32, 8.752, 2.145], [10.081, 8.375, 4.087], [0.861, 4.843, 0.78], [0.103, 9.06, 8.083], [6.587, 2.137, 8.327], [9.05, 0.506, 6.211], [6.748, 6.79, 8.36], [2.137, 7.213, 2.244], [2.276, 9.64, 10.149], [7.733, 3.376, 3.662], [4.264, 1.109, 1.56], [8.481, 4.443, 9.153], [2.118, 5.307, 8.49], [3.804, 7.523, 9.899], [6.458, 5.952, 2.967], [7.227, 0.653, 1.929], [1.86, 0.495, 6.211], [9.758, 7.096, 9.347], [4.412, 9.944, 7.72], [7.39, 9.729, 8.916], [6.253, 2.166, 5.828], [3.752, 1.842, 4.353], [2.373, 9.889, 3.117], [9.53, 0.92, 3.354], [1.806, 1.908, 0.56]]}}, "run_times": ["melt and quenches on learned NEPs in LAMMPS, and an anneal on PET-MAD-S 1.6, 6 runs (100 atoms): 4,977 to 6,386 s each on 4 vCPUs (AMD EPYC).", "r²SCAN+rVV10 relaxation in VASP, 6 runs (100 atoms): 270 to 1,235 s each on 16 vCPUs (AMD EPYC).", "r²SCAN response to a field in VASP, 4 runs (100 atoms): 714 to 2,100 s each on 16 vCPUs (AMD EPYC, Intel Xeon).", "r²SCAN+rVV10 force constants in VASP, 3 runs (100 atoms): 500 to 852 s each on 16 vCPUs (AMD EPYC).", "r²SCAN+rVV10 elastic constants in VASP, 6 runs (100 atoms): 729 to 1,078 s each on 16 vCPUs (AMD EPYC).", "HSE06 levels in VASP, 4 runs (100 atoms): 91 to 131 s each on 16 vCPUs (AMD EPYC).", "r²SCAN optical spectrum in VASP, 4 runs (100 atoms): 258 to 510 s each on 16 vCPUs (AMD EPYC).", "r²SCAN+rVV10 force constants in VASP, with no result: 370 s on 16 vCPUs (AMD EPYC)."]}